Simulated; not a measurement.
{"material": "amorphous SiO₂/largely crystalline HfO₂ with an oxide layer of 75% Tl and 25% Lu", "family": "dipole layers between amorphous silica and largely crystalline hafnia", "design": {"dopant": "Tl", "codopant": "Lu", "share": 25}, "added_cations_1e14_per_cm2": {"Lu": 1.81, "Tl": 5.44}, "method": "Learned potentials made this structure. NEP89 quenched the two films, and PET-MAD relaxed them, and then, with every mass set to 25 u, melted the middle of the stack at 5000 K, held it at 3200 K for 4.5 ps, cooled it to 1400 K in 9 ps and then to 100 K, and relaxed it. r²SCAN at 500 eV (PAW, Γ point, dipole correction) then relaxed it for up to 12 steps, towards 0.12 eV/Å. Atoms tagged 0 stayed where the potentials put them, and those tagged 2 moved as one body. The undoped stacks' and crystalline oxides' values were calculated beforehand in the DFT code, with the same PAW files. A threshold shift is the vacuum step of a blank, which is the same stack with a layer of HfO₂, less this stack's.", "check_against_measurements": "This method missed its check: for six elements, differences between mean shifts were 0.32 V off, where 0.25 was allowed and predicting no change gives 0.44. That supports a large change's direction, and not its size. The other quantities are unchecked. No measured shift was compared for Lu. No measured shift was compared for Tl.", "limits": "There is no silicon channel, gate metal or fixed charge, and the layer was put at the interface by hand. The potentials have no explicit long-range electrostatics. PET-MAD's energies favour large dipoles more than r²SCAN's do, so it probably exaggerates differences between layers. The slab's free faces can set its gap. The melt's height is fixed by an assumed volume for each oxide, which the added thickness mostly repeats.", "note": "This is one small glass. Its step scatters from glass to glass by 0.6 to 1.2 V, depending on the layer, so only the mean of many is a prediction. A state's shares are as the DFT code divides it among the atoms, and another division would give other shares.", "zero_of_the_shifts": "The blank only adds HfO₂ to HfO₂, which should shift nothing, yet its vacuum step lies 0.26 ± 0.05 V from that of the stack with no layer, for an unknown cause. So the zero of these shifts is unsure by about that much, and those from the blank were mostly more negative than the measured ones.", "threshold_shift_of_all_cells_V": {"mean": -0.872, "standard_error": 0.071, "cells": 125, "mean_from_the_stack_with_no_layer": -0.607}, "r2SCAN": {"vacuum_step_hafnia_less_silica_eV": -0.069, "slab_gap_eV": 3.492, "highest_filled_state_shares": {"O": 0.75, "Si": 0.0, "Hf": 0.03, "Tl": 0.19, "Lu": 0.02}, "lowest_empty_state_shares": {"O": 0.4, "Si": 0.03, "Hf": 0.03, "Tl": 0.42, "Lu": 0.12}, "threshold_shift_V": -1.515, "largest_force_left_eV_per_angstrom": 0.535, "dopants": {"Lu": {"effective_coordination_number": 4.39, "oxygen_bond_angstrom": 2.166, "share_of_its_oxygens_on_Si": 0.22, "share_of_its_oxygens_on_Hf": 0.78}, "Tl": {"effective_coordination_number": 3.19, "oxygen_bond_angstrom": 2.538, "share_of_its_oxygens_on_Si": 0.15, "share_of_its_oxygens_on_Hf": 0.85}}, "Si_O_Si_bridges": 47, "oxygens_on_one_Si": 2, "O_O_bonds": 0}, "structure_from_the_learned_potentials": {"cell_angstrom": [10.5, 10.5, 29.0], "elements": "O O Si O O O O Si O O O Si O O O Si O Si Si O O O O O O O Si O Si Si O O O Si O O Si O Si O Si O O O O Si O O Si O Si O O O O Si O O Si O O Si Si O O Si Si O Si Si O O O Hf O Hf O Hf Hf Hf Hf Hf O O O O O Hf O O O O O O O Hf O Hf O Hf O Hf O O Hf O Hf O Hf O O O Hf O O O O Hf O O O O O Hf O Hf Hf O O O Hf O Hf O O O O Hf O Hf O O O O O Tl Lu O Tl Lu O O Tl Tl O Tl Tl O", "tags": "01110110011110011111010011011001010100000110011000001100011110110000110111122212122222121112121122212221112212111122212212121121121111112222212111111111111111", "positions_angstrom": [[8.967, 6.445, 8.174], [10.184, 10.059, 12.64], [1.311, 3.295, 11.854], [5.075, 6.718, 9.765], [9.405, 0.626, 8.06], [8.635, 10.237, 14.812], [9.178, 4.785, 10.224], [9.169, 3.607, 6.305], [5.308, 5.463, 5.346], [8.247, 3.045, 11.955], [8.268, 8.39, 12.834], [7.717, 7.182, 11.926], [3.743, 7.825, 11.71], [7.286, 8.563, 7.938], [1.901, 3.538, 7.587], [0.874, 0.214, 11.79], [8.882, 0.86, 10.462], [2.029, 4.339, 8.971], [9.764, 10.471, 9.462], [2.977, 9.396, 9.7], [4.008, 9.13, 7.427], [3.603, 4.724, 9.136], [6.119, 5.39, 7.779], [0.86, 5.498, 8.848], [4.685, 10.387, 11.396], [7.639, 0.51, 12.622], [3.455, 10.267, 8.422], [8.391, 5.763, 12.43], [3.435, 9.349, 11.246], [6.698, 5.622, 6.227], [3.082, 10.198, 5.265], [0.708, 0.114, 10.175], [2.336, 0.606, 7.598], [7.816, 1.562, 11.419], [7.866, 4.524, 5.88], [0.065, 4.216, 12.365], [9.377, 0.523, 6.433], [7.292, 7.122, 5.871], [1.704, 3.716, 5.984], [3.676, 7.601, 5.131], [1.979, 0.696, 6.004], [2.228, 9.906, 12.175], [6.134, 7.072, 12.222], [3.804, 6.419, 7.311], [4.608, 0.813, 8.945], [4.185, 3.636, 12.373], [6.493, 1.69, 10.531], [8.884, 2.026, 5.981], [8.414, 7.812, 8.848], [9.402, 3.874, 7.89], [4.685, 5.792, 8.502], [0.396, 0.261, 5.856], [1.586, 3.466, 10.267], [5.077, 3.277, 13.639], [2.661, 4.949, 5.422], [9.754, 5.168, 8.795], [0.123, 4.007, 5.623], [2.582, 3.723, 12.748], [9.064, 4.435, 11.774], [4.46, 5.153, 11.812], [7.861, 7.396, 10.33], [7.172, 8.71, 6.304], [8.683, 9.916, 13.275], [4.19, 2.508, 11.164], [8.358, 9.813, 5.935], [4.127, 9.036, 5.81], [3.829, 6.07, 5.728], [2.122, 2.226, 5.428], [4.831, 6.652, 11.371], [4.963, 1.239, 10.5], [5.762, 9.239, 5.638], [9.568, 8.878, 9.238], [7.298, 9.492, 20.238], [7.478, 3.117, 18.504], [0.303, 6.969, 19.81], [3.809, 9.354, 22.334], [0.307, 5.473, 23.814], [2.056, 1.518, 23.437], [3.844, 8.19, 18.186], [7.304, 4.11, 22.344], [5.547, 5.639, 19.693], [2.057, 6.77, 23.442], [9.047, 5.52, 21.862], [7.309, 7.918, 23.869], [9.045, 0.27, 21.851], [0.307, 7.916, 23.864], [3.826, 9.52, 20.243], [0.306, 4.107, 22.339], [3.943, 8.112, 16.156], [7.031, 7.921, 16.148], [7.261, 6.829, 19.803], [5.56, 8.24, 22.053], [7.276, 2.369, 16.622], [2.056, 5.519, 21.859], [2.022, 4.498, 18.119], [0.35, 8.116, 17.638], [7.304, 2.665, 23.866], [7.306, 9.356, 22.334], [9.053, 2.994, 22.05], [9.086, 5.884, 19.724], [9.056, 8.24, 22.05], [0.306, 9.355, 22.335], [7.301, 0.223, 23.808], [0.286, 4.386, 20.173], [7.215, 8.177, 18.117], [0.282, 9.972, 20.037], [9.052, 1.52, 23.436], [5.555, 2.994, 22.053], [2.194, 0.26, 19.683], [5.558, 5.522, 21.86], [3.822, 2.68, 16.564], [9.038, 7.245, 18.057], [0.28, 3.324, 18.255], [5.511, 6.846, 18.037], [3.808, 0.22, 23.807], [2.058, 2.991, 22.047], [0.307, 2.663, 23.859], [8.875, 0.245, 19.718], [5.554, 0.271, 21.849], [3.807, 7.915, 23.864], [9.014, 4.496, 18.174], [2.057, 8.24, 22.05], [7.07, 1.521, 19.649], [5.558, 6.769, 23.447], [5.547, 9.528, 18.134], [3.568, 3.129, 18.488], [5.555, 1.516, 23.437], [0.342, 7.063, 16.013], [3.802, 4.318, 20.173], [0.299, 0.223, 23.807], [5.563, 0.167, 19.772], [7.297, 4.326, 20.206], [2.01, 5.873, 19.714], [0.287, 9.885, 16.733], [2.101, 7.16, 18.073], [4.088, 1.476, 19.471], [7.304, 5.473, 23.824], [9.056, 6.771, 23.446], [3.804, 2.663, 23.866], [3.807, 4.107, 22.341], [2.054, 0.268, 21.854], [2.527, 9.777, 18.042], [3.807, 5.473, 23.816], [3.832, 6.828, 19.875], [9.349, 1.898, 18.654], [5.811, 9.878, 15.378], [5.575, 3.25, 15.701], [0.978, 1.764, 12.206], [2.314, 0.464, 15.791], [9.291, 0.82, 16.472], [1.727, 2.035, 18.89], [8.416, 9.923, 17.965], [5.324, 6.35, 15.697], [2.085, 7.745, 14.513], [0.184, 2.615, 16.403], [1.689, 4.409, 15.371], [8.76, 6.047, 15.575], [5.586, 4.028, 18.168]]}, "structure_after_r2SCAN": {"cell_angstrom": [10.5, 10.5, 29.0], "elements": "O O Si O O O O Si O O O Si O O O Si O Si Si O O O O O O O Si O Si Si O O O Si O O Si O Si O Si O O O O Si O O Si O Si O O O O Si O O Si O O Si Si O O Si Si O Si Si O O O Hf O Hf O Hf Hf Hf Hf Hf O O O O O Hf O O O O O O O Hf O Hf O Hf O Hf O O Hf O Hf O Hf O O O Hf O O O O Hf O O O O O Hf O Hf Hf O O O Hf O Hf O O O O Hf O Hf O O O O O Tl Lu O Tl Lu O O Tl Tl O Tl Tl O", "tags": "01110110011110011111010011011001010100000110011000001100011110110000110111122212122222121112121122212221112212111122212212121121121111112222212111111111111111", "positions_angstrom": [[8.967, 6.445, 8.174], [10.146, 10.034, 12.572], [1.274, 3.299, 11.844], [5.066, 6.715, 9.762], [9.405, 0.626, 8.06], [8.781, 10.095, 14.859], [9.147, 4.772, 10.204], [9.169, 3.607, 6.305], [5.308, 5.463, 5.346], [8.288, 2.946, 11.903], [8.258, 8.312, 12.878], [7.678, 7.147, 11.921], [3.677, 7.774, 11.679], [7.286, 8.563, 7.938], [1.901, 3.538, 7.587], [0.854, 0.224, 11.788], [8.678, 0.653, 10.43], [2.018, 4.331, 8.979], [9.722, 10.442, 9.459], [2.929, 9.399, 9.681], [4.008, 9.13, 7.427], [3.593, 4.724, 9.129], [6.119, 5.39, 7.779], [0.86, 5.498, 8.848], [4.634, 10.341, 11.384], [7.627, 0.458, 12.706], [3.455, 10.267, 8.422], [8.288, 5.689, 12.388], [3.384, 9.306, 11.231], [6.698, 5.622, 6.227], [3.082, 10.198, 5.265], [0.642, 0.209, 10.174], [2.336, 0.606, 7.598], [7.76, 1.468, 11.457], [7.866, 4.524, 5.88], [0.018, 4.208, 12.335], [9.377, 0.523, 6.433], [7.292, 7.122, 5.871], [1.704, 3.716, 5.984], [3.676, 7.601, 5.131], [1.979, 0.696, 6.004], [2.176, 9.866, 12.15], [6.092, 7.097, 12.201], [3.804, 6.419, 7.311], [4.608, 0.813, 8.945], [4.107, 3.614, 12.366], [6.405, 1.701, 10.648], [8.884, 2.026, 5.981], [8.414, 7.812, 8.848], [9.402, 3.874, 7.89], [4.685, 5.792, 8.502], [0.396, 0.261, 5.856], [1.544, 3.444, 10.25], [4.921, 3.176, 13.65], [2.661, 4.949, 5.422], [9.754, 5.168, 8.795], [0.123, 4.007, 5.623], [2.518, 3.82, 12.714], [9.018, 4.387, 11.745], [4.5, 5.104, 11.79], [7.866, 7.428, 10.337], [7.172, 8.71, 6.304], [8.691, 9.846, 13.298], [4.068, 2.47, 11.162], [8.358, 9.813, 5.935], [4.127, 9.036, 5.81], [3.829, 6.07, 5.728], [2.122, 2.226, 5.428], [4.8, 6.626, 11.368], [4.895, 1.219, 10.529], [5.762, 9.239, 5.638], [9.612, 8.849, 9.181], [6.745, 9.3, 20.216], [6.917, 2.965, 18.602], [-0.189, 6.838, 19.88], [3.226, 9.182, 22.325], [-0.275, 5.301, 23.805], [1.474, 1.346, 23.428], [3.293, 7.93, 18.21], [6.722, 3.938, 22.335], [4.992, 5.44, 19.693], [1.475, 6.598, 23.433], [8.465, 5.348, 21.853], [6.727, 7.746, 23.86], [8.462, 0.098, 21.842], [-0.276, 7.744, 23.856], [3.227, 9.357, 20.236], [-0.276, 3.935, 22.33], [3.472, 7.875, 16.156], [6.547, 7.781, 16.164], [6.714, 6.649, 19.799], [4.977, 8.068, 22.044], [6.76, 2.214, 16.681], [1.473, 5.347, 21.85], [1.438, 4.306, 18.085], [-0.065, 8.244, 17.956], [6.722, 2.493, 23.857], [6.724, 9.184, 22.325], [8.471, 2.822, 22.041], [8.57, 5.798, 19.747], [8.473, 8.068, 22.041], [-0.277, 9.183, 22.326], [6.719, 0.051, 23.799], [-0.277, 4.264, 20.167], [6.651, 8.036, 18.159], [-0.287, 9.651, 20.173], [8.47, 1.347, 23.427], [4.972, 2.821, 22.044], [1.578, 0.08, 19.676], [4.976, 5.35, 21.851], [3.185, 2.562, 16.489], [8.575, 7.299, 18.158], [-0.312, 3.177, 18.31], [4.984, 6.633, 18.036], [3.226, 0.048, 23.798], [1.476, 2.818, 22.038], [-0.276, 2.491, 23.85], [8.341, 0.032, 19.632], [4.971, 0.098, 21.84], [3.225, 7.743, 23.855], [8.441, 4.4, 18.219], [1.474, 8.068, 22.041], [6.475, 1.344, 19.686], [4.976, 6.597, 23.438], [4.908, 9.301, 18.154], [2.982, 2.938, 18.464], [4.972, 1.344, 23.428], [-0.075, 7.973, 16.038], [3.223, 4.118, 20.147], [-0.284, 0.05, 23.798], [4.995, -0.018, 19.771], [6.674, 4.157, 20.227], [1.455, 5.67, 19.714], [-0.471, 10.285, 17.757], [1.538, 6.9, 18.048], [3.499, 1.225, 19.317], [6.721, 5.301, 23.815], [8.473, 6.598, 23.437], [3.221, 2.49, 23.857], [3.224, 3.935, 22.332], [1.471, 0.096, 21.845], [1.87, 9.434, 18.082], [3.224, 5.3, 23.807], [3.283, 6.635, 19.888], [8.728, 1.845, 18.824], [5.065, 9.66, 15.512], [5.052, 3.072, 15.773], [0.99, 1.763, 12.243], [1.199, 0.276, 15.896], [8.561, 0.812, 16.542], [1.151, 1.91, 18.989], [7.494, 9.926, 17.898], [4.961, 6.155, 15.691], [1.663, 7.379, 14.567], [-0.421, 2.492, 16.444], [1.198, 4.082, 15.4], [8.582, 6.479, 15.541], [5.0, 3.814, 18.15]]}, "run_times": ["melt and quench of 2 cells with the learned potential PET-MAD, 64 runs (158 atoms): 1,978 to 5,809 s each on 4 vCPUs (AMD EPYC, Intel Xeon).", "r²SCAN relaxation, 126 runs (158 atoms): 113 to 1,008 s each on 16 vCPUs (AMD EPYC, Intel Xeon).", "HSE06 single point, 3 runs (158 atoms): 393 to 486 s each on 16 vCPUs (AMD EPYC)."]}